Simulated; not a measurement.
{"series": "RhCl(CO)2* → RhCl(CO)* + CO* on RhAl(110)", "what_changes": "the layer that covers the face", "about": "These values are gathered from the members' own records, and the series may have further members that aren't given here. A pair of members is compared in the methods that have both. The methods disagree on it if two put it in opposite orders, each by more than any stated margin, and it's otherwise too close to tell if one is within that margin. Signs are counted likewise. A percentage is null where the mean size is within the margin. Agreement between methods doesn't show that they're right.", "quantities": [{"quantity": "the top above the free molecule, in eV", "methods_and_checks": ["Plane-wave PAW DFT. rev-vdW-DF2 made the structures and vibrations, from starts that learned potentials proposed, and r²SCAN+rVV10, optB88-vdW and RPBE are single points on those structures. optB88-vdW is close kin to rev-vdW-DF2, so their agreement shows little. RPBE has no dispersion, so it binds large fragments too weakly, to the slab and to each other. A star marks what is adsorbed. Energies are electronic, with no zero-point energy unless they say so. PET-MAD ran with D3 dispersion. A covered cell keeps its whole layer, and no barrier to getting through that is counted. Against 15 barriers of small molecules on Ru, Rh, Ir and NiAl, derived from measurements (three are those of functionals that match molecular beams, one of them RPBE), the mean absolute error was 0.41 eV (46% of the mean size) in rev-vdW-DF2, 0.50 (55%) in r²SCAN+rVV10, 0.35 (39%) in optB88-vdW and 0.16 (18%) in RPBE. On average rev-vdW-DF2 put the 7 from the gas 0.56 eV (77%) too low, the 5 splittings on the surface 0.29 eV (31%) too low and the 3 recombinations 0.28 eV (22%) too high. In rev-vdW-DF2, 29 differences between them of over 0.2 eV (0.87 on average) were 58% off, and 86% had the right sign. So rev-vdW-DF2 missed our pass mark (0.2 eV and 25%, with differences under 50% off and 85% right in sign). RPBE met it. Trends between faces are barely tested. No measured case had a halogen, a precursor or a large ligand, or was on Mo or a silicide. That check is of clean faces. Among spectators only two values were checked, water's binding among O on Ru and CO's barrier to burning among O on Rh (with 0.44 of a layer, against the measured 0.5), and the mean absolute error was 0.18 eV (20% of the mean size) in rev-vdW-DF2, 0.33 (37%) in r²SCAN+rVV10, 0.18 (21%) in optB88-vdW and 0.27 (30%) in RPBE. These are too few for a pass."], "members": [{"member": "none", "rev-vdW-DF2": -3.15, "r²SCAN+rVV10": -3.49, "optB88-vdW": -3.11, "RPBE": -1.68}, {"member": "CH3CH(CH2)CH3*, 3 in the cell, or 3.0 a nm² (CH3CH(CH2)CH3 is isobutyl, C4H9)", "note": "Its own record lists doubts.", "rev-vdW-DF2": -2.81, "r²SCAN+rVV10": -3.28, "optB88-vdW": -2.85, "RPBE": -0.54}, {"member": "C2H5*, 4 in the cell, or 4.0 a nm²", "note": "Its own record lists doubts.", "rev-vdW-DF2": -2.81, "r²SCAN+rVV10": -3.28, "optB88-vdW": -2.8, "RPBE": -0.74}, {"member": "CH3*, 6 in the cell, or 5.9 a nm²", "note": "Its own record lists doubts.", "rev-vdW-DF2": -2.32, "r²SCAN+rVV10": -2.68, "optB88-vdW": -2.29, "RPBE": -0.32}, {"member": "Cl*, 6 in the cell, or 5.9 a nm²", "note": "Its own record lists doubts.", "rev-vdW-DF2": -1.42, "r²SCAN+rVV10": -1.62, "optB88-vdW": -1.48, "RPBE": 0.44}, {"member": "H*, 12 in the cell, or 11.9 a nm²", "note": "Its own record lists doubts.", "rev-vdW-DF2": -2.06, "r²SCAN+rVV10": -2.26, "optB88-vdW": -2.09, "RPBE": -0.79}, {"member": "Al*, 16 in the cell, or 15.8 a nm²", "note": "Its own record lists doubts.", "rev-vdW-DF2": -3.49, "r²SCAN+rVV10": -3.54, "optB88-vdW": -3.72, "RPBE": -2.38}, {"member": "Rh*, 16 in the cell, or 15.8 a nm²", "note": "Its own record lists doubts.", "rev-vdW-DF2": -3.8, "r²SCAN+rVV10": -4.32, "optB88-vdW": -3.81, "RPBE": -2.27}], "agreement": {"margin": 0.05, "all methods but RPBE": {"on_each_member's_sign": {"agree": 8, "disagree": 0}, "on_each_pair's_order": {"agree": 26, "disagree": 0, "too_close_to_tell": 2}}, "all methods": {"on_each_member's_sign": {"agree": 7, "disagree": 1}, "on_each_pair's_order": {"agree": 22, "disagree": 3, "too_close_to_tell": 3}}, "r²SCAN+rVV10 against rev-vdW-DF2": {"on_each_member's_sign": {"agree": 8, "disagree": 0}, "on_each_pair's_order": {"agree": 26, "disagree": 0, "too_close_to_tell": 2}, "mean_difference": -0.326, "mean_absolute_difference_as_percent_of_the_mean_size": 11.9, "mean_absolute_difference_in_changes_between_members_as_percent_of_their_mean_size": 20.8}, "optB88-vdW against rev-vdW-DF2": {"on_each_member's_sign": {"agree": 8, "disagree": 0}, "on_each_pair's_order": {"agree": 27, "disagree": 0, "too_close_to_tell": 1}, "mean_difference": -0.0363, "mean_absolute_difference_as_percent_of_the_mean_size": 2.1, "mean_absolute_difference_in_changes_between_members_as_percent_of_their_mean_size": 9.5}, "RPBE against rev-vdW-DF2": {"on_each_member's_sign": {"agree": 7, "disagree": 1}, "on_each_pair's_order": {"agree": 23, "disagree": 3, "too_close_to_tell": 2}, "mean_difference": 1.7, "mean_absolute_difference_as_percent_of_the_mean_size": 62.1, "mean_absolute_difference_in_changes_between_members_as_percent_of_their_mean_size": 53.4}}}]}